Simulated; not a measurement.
{"formula": "Ba4Ta2O9", "space_group": "P6_3/m", "property": "point defect", "of": {"defect": "C on O's site", "site": ["O", "12i", 0.1089, 0.3562, 0.6084]}, "method": {"name": "r²SCAN supercell at one k-point, searched from several starting structures in PBEsol, corrected for its size, and set against HSE06's band edges", "program": "VASP 6.6.1, with our DFT code for the band edges and the permittivity, and pydefect 0.10.1 for the correction", "known_error": "Twenty-four acceptors' levels were 0.26 eV from measured ones on average, and mostly too deep; formation energies were 0.5 eV off for Schottky and Frenkel pairs, nearly all in halides, and a like calculation of neutral oxygen vacancies was 0.8 eV off."}, "notes": ["Only the nearest neighbours are listed, so longer bonds may be left out.", "The remaining notes are on the crystal's structure and ground state.", "In a wide-gap oxide of Ti, V, Nb, Ta, Mo or W, the gap in r²SCAN is typically 0 to 15% below the measured edge of absorption, by our tests."], "caution": "Some of these results are doubtful; see the notes after them.", "structure": {"cell": {"a": 6.095, "c": 16.528}, "sites": [["Ba", "2a", 0, 0, 0.25], ["Ba", "2b", 0, 0, 0], ["Ba", "4f", "1/3", "2/3", 0.1336], ["Ta", "4f", "1/3", "2/3", 0.6596], ["O", "6h", 0.4738, 0.046, 0.25], ["O", "12i", 0.1089, 0.3562, 0.6084]], "relaxed_in": "r²SCAN", "starting_structure": "a calculated one from the Materials Project"}, "values": {"stable_charges": null, "transition_levels": null, "formation_energy_with_fermi_level_at_valence_band_top_eV": null, "formation_energy_with_fermi_level_in_mid_gap_eV": null}, "ground_state": {"method": "r²SCAN", "program": "our DFT code", "energy_above_hull_meV_per_atom": 0, "magnetic_order": "none"}, "notes_on_the_results": {"notes": ["Charges from +4 to −2 were calculated, in a supercell of 90 atoms whose images lie 10.6 Å apart. There, at one mean-value k-point, away from Γ, VASP relaxed 24 defect structures with PBEsol, and then, with r²SCAN, the best at each charge that the defect held. A relaxation stops, often at its first step in the second functional, once it is predicted to gain under 4 meV more in the first or 8 meV in the second, and that gain is counted. One that runs out of steps may have up to 50 meV left. The size correction (after Kumagai and Oba) uses a static permittivity of 13.6 to 18.7 by axis. Of two sites it is on the one that is lowest at a charge of −2, by 0.14 eV in PBEsol. Its other charges were started only there, and on another site its levels may differ.", "The band edges are HSE06's, by our DFT code, 5.6 eV apart. Aligned by the mean electrostatic potential, HSE06's valence-band top lies 0.73 eV below r²SCAN's, and its conduction-band bottom 0.30 eV above r²SCAN's, whose gap is 4.55 eV with the supercell's settings. These values leave out spin–orbit coupling, which hardly changes the ground state's gap. Unless it is said below, a deep level stays put while those edges move, so its depth changes by that edge's shift.", "The defect's levels aren't settled, since at a charge of +4 a run didn't finish or didn't settle, and at a charge of +3 the whole cell rearranged. Started from the same rearrangement, the perfect supercell gains nothing that matters in PBEsol, so the rearrangement is the defect's own, and reaches too far for this cell.", "The study goes on without counting those runs of the defect, so none of the numbers below is settled. That leaves no calculated state at a charge of +4 and +3, though one there may be stable. It may lie far lower, so any formation energy below may be far too high, and any charge beyond those that were calculated is a guess. As the Fermi level rises through the gap, the defect's charge goes from +2 to +1, then −1, then −2. (+2/+1) lies 2.43 eV above the valence-band top and 3.16 eV below the conduction-band bottom. (+1/−1) lies 3.33 eV above the valence-band top and 2.26 eV below the conduction-band bottom. It takes more than one electron at once, but there the charge 0 lies 0.02 eV higher, so near that a negative U isn't shown. (−1/−2) lies 3.44 eV above the valence-band top and 2.15 eV below the conduction-band bottom.", "At a charge of −2, it has 1 Ta at 1.92 Å and 2 Ba at 2.72 to 2.83 Å, where O had 1 Ta at 1.89 Å and 2 Ba at 2.63 to 2.66 Å, and lies 0.8 Å off the site. At a charge of −1, with one unpaired electron and 62% of the atoms' spin on one C, it has 1 Ta at 2.01 Å and 2 Ba at 2.79 Å, where O had 1 Ta at 1.89 Å and 2 Ba at 2.63 to 2.66 Å, and lies 0.9 Å off the site. At a charge of +1, with one unpaired electron and 72% of the atoms' spin on one C and one O, it has 1 O at 1.41 Å, 1 Ta at 2.06 Å and 1 Ba at 2.73 Å, where O had 1 Ta at 1.89 Å and 2 Ba at 2.63 to 2.66 Å (of which 1 Ba is now 3.42 Å away), and lies 1.2 Å off the site, and one O atom has moved 1.4 Å off its site. At a charge of +2, it has 1 O at 1.29 Å and 1 Ba at 2.79 Å, where O had 1 Ta at 1.89 Å and 2 Ba at 2.63 to 2.66 Å (of which 1 Ba is now 3.83 Å away and 1 Ta is now 2.15 Å away), and lies 1.5 Å off the site, and one Ba atom has moved 1.3 Å off its site.", "Formation energy, not settled: 3.20 eV with the Fermi level in mid-gap (−2.02 eV at the valence-band top and −0.67 eV at the conduction-band bottom), under the conditions of growth that favour the defect most, with chemical potentials, counted from the elements at 0 K, of −0.04 eV for C and −4.75 eV for O, in equilibrium with solid BaC₆ from the Materials Project, solid BaO from the Materials Project and solid TaC from the Materials Project. Where the energy is below zero, the defect would form until it had moved the Fermi level.", "At a charge of +2 the defect can capture an electron from the conduction-band bottom, which frees 3.16 eV. Its luminescence isn't settled, since its levels aren't, so these numbers are only for information. The atoms then move, by 6.7 amu^½ Å in mass-weighted distance, and give 1.44 eV to phonons, so the emission peaks at 1.72 eV. Of that relaxation, 0.33 eV is the correction for the cell's size, mostly for the ions' polarisation beyond it. The motion and its forces are only those within the cell. By the forces that set off that motion, the phonons' mean energy is 71 meV, and so the Huang–Rhys factor is 20. That makes the band 0.75 eV wide at half its height in the cold, and 0.80 eV at 300 K. The two states' parabolas cross 0.51 eV up, which is the classical barrier to capture without light. Any error in HSE06's gap passes into these energies.", "At a charge of +4 and +3 at least one starting structure didn't settle, or rearranged the whole cell, and is left out.", "These further numbers aren't settled. A state at a charge of +3 isn't counted, since the whole cell rearranged. If it is counted, then by r²SCAN's own states, at +3, +2, +1, 0, −1 and −2, (+3/+2) lies 2.37 eV above the valence-band top.", "The remaining notes are on the crystal's structure and ground state.", "The crystal's relaxation began in space group P2_1/c with 60 atoms in the primitive cell, and ended within 0.03 Å of the higher symmetry of space group P6_3/m."]}, "run_times": {"this_property": ["Our DFT code, HSE06 single point with band energies (30 atoms, 18 k-points, bands at 1 k-point): 2.2 min on 16 vCPUs (AMD EPYC).", "Our DFT code, r²SCAN single point with band energies (30 atoms, 50 k-points, bands at 4 k-points): 20 s on 4 vCPUs (AMD EPYC).", "Our DFT code, r²SCAN DFPT Γ-point phonons, permittivity and Born charges with their ground state (30 atoms, 32 k-points, further k-points of its own for the field's response): 2.1 min on 16 vCPUs (AMD EPYC).", "pydefect, finite-size charge corrections, 22 runs: 2 to 4 s each on 4 vCPUs, summing to 56 s.", "Its runs, timed or not, include those on the perfect crystal, and any on an element, but not those behind its hull of competing phases."]}}